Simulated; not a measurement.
{"series": "X–H + H₂O → X–OH + H₂ (X is the site's own atom), at the dangling bond that H102 leaves in a stack of HfO₂/SiO₂ on Si(001), and in stacks of the same bonding, by the channel's share of Ge", "what_changes": "the channel's share of Ge", "about": "These values are gathered from the members' own records, and the series may have further members that aren't given here. A pair of members is compared in the methods that have both. The methods disagree on it if two put it in opposite orders, each by more than any stated margin, and it's otherwise too close to tell if one is within that margin. Signs are counted likewise. A percentage is null where the mean size is within the margin. Agreement between methods doesn't show that they're right.", "quantities": [{"quantity": "the barrier from the start, in eV", "methods_and_checks": ["Plane-wave PAW DFT, with waves that fade out about a cutoff of 510 eV and end at 561, the one k-point (¼, ¼, ¼) and 0.01 eV of Gaussian smearing. A learned potential proposed each route, and r²SCAN and HSE06 each relaxed its ends and its elastic band, unless a member's note says otherwise. The other hybrids are single points on HSE06's path, and the other functionals on r²SCAN's. Each member has its own lowest route, so the partner atoms can differ, as well as what the series changes. A route has a start and an end. Each is this route's own local minimum, with the reactants or the products side by side, and their lowest form can lie well under it. Against 10 measured activation energies of H₂'s reaction with dangling bonds and of the H's loss, with zero-point terms, HSE06 was 0.35 eV off on average (16% of their size). That missed our marks, but beat predicting no change between like cases. The others' mean misses were: HISS 0.36 eV (17%), r²SCAN 0.39 eV (18%). At the Si and Ge of a channel, its barriers counted from H₂ in the gas were on average 0.33 eV too low (21%), and its energies to free an H atom 0.48 eV too high (18%). Some of the measured barriers count from H₂ dissolved in the oxide, which could move that first error by 0.1 eV (6%) either way. Those are all in Si, SiGe, SiC or SiO₂, and no other material's, passivant's or step's energy was checked."], "members": [{"member": "0%: a dangling bond on Si, backed by two Si and one O, with Si", "note": "In HSE06 the molecule starts bonded to Hf140, 1.46 eV under the separated parts, so the barrier from the start includes freeing it from there. In r²SCAN another route's end, with the products placed otherwise, lies 0.77 eV under this one's, so the barrier from there is that much higher. An H lies between its bonds at only one of HSE06's and r²SCAN's tops. So r²SCAN's zero-point terms may not suit the hybrids' barriers, and neither the hybrids' rates nor an isotope ratio is given.", "HSE06": 3.34, "HISS": 3.61, "r²SCAN": 3.27, "r²SCAN+rVV10": 3.24, "RPBE": 3.1}, {"member": "25%: a dangling bond on Si, backed by one Ge, one O and one Si, with Si₀.₇₅Ge₀.₂₅", "note": "In HSE06 the molecule starts bonded to Hf140, 1.46 eV under the separated parts, so the barrier from the start includes freeing it from there. In r²SCAN another route's end, with the products placed otherwise, lies 0.75 eV under this one's, so the barrier from there is that much higher.", "HSE06": 3.39, "HISS": 3.59, "r²SCAN": 3.35, "r²SCAN+rVV10": 3.32, "RPBE": 3.23}], "agreement": {"margin": 0.05, "all methods": {"on_each_member's_sign": {"agree": 2, "disagree": 0}, "on_each_pair's_order": {"agree": 0, "disagree": 0, "too_close_to_tell": 1}}, "HISS against HSE06": {"on_each_member's_sign": {"agree": 2, "disagree": 0}, "on_each_pair's_order": {"agree": 0, "disagree": 0, "too_close_to_tell": 1}, "mean_difference": 0.235, "mean_absolute_difference_as_percent_of_the_mean_size": 7.0, "mean_absolute_difference_in_changes_between_members_as_percent_of_their_mean_size": 140.0}, "r²SCAN against HSE06": {"on_each_member's_sign": {"agree": 2, "disagree": 0}, "on_each_pair's_order": {"agree": 0, "disagree": 0, "too_close_to_tell": 1}, "mean_difference": -0.055, "mean_absolute_difference_as_percent_of_the_mean_size": 1.6, "mean_absolute_difference_in_changes_between_members_as_percent_of_their_mean_size": 60.0}, "r²SCAN+rVV10 against HSE06": {"on_each_member's_sign": {"agree": 2, "disagree": 0}, "on_each_pair's_order": {"agree": 0, "disagree": 0, "too_close_to_tell": 1}, "mean_difference": -0.085, "mean_absolute_difference_as_percent_of_the_mean_size": 2.5, "mean_absolute_difference_in_changes_between_members_as_percent_of_their_mean_size": 60.0}, "RPBE against HSE06": {"on_each_member's_sign": {"agree": 2, "disagree": 0}, "on_each_pair's_order": {"agree": 0, "disagree": 0, "too_close_to_tell": 1}, "mean_difference": -0.2, "mean_absolute_difference_as_percent_of_the_mean_size": 5.9, "mean_absolute_difference_in_changes_between_members_as_percent_of_their_mean_size": 160.0}}}, {"quantity": "the reverse barrier, in eV", "methods_and_checks": ["Plane-wave PAW DFT, with waves that fade out about a cutoff of 510 eV and end at 561, the one k-point (¼, ¼, ¼) and 0.01 eV of Gaussian smearing. A learned potential proposed each route, and r²SCAN and HSE06 each relaxed its ends and its elastic band, unless a member's note says otherwise. The other hybrids are single points on HSE06's path, and the other functionals on r²SCAN's. Each member has its own lowest route, so the partner atoms can differ, as well as what the series changes. A route has a start and an end. Each is this route's own local minimum, with the reactants or the products side by side, and their lowest form can lie well under it. Against 10 measured activation energies of H₂'s reaction with dangling bonds and of the H's loss, with zero-point terms, HSE06 was 0.35 eV off on average (16% of their size). That missed our marks, but beat predicting no change between like cases. The others' mean misses were: HISS 0.36 eV (17%), r²SCAN 0.39 eV (18%). At the Si and Ge of a channel, its barriers counted from H₂ in the gas were on average 0.33 eV too low (21%), and its energies to free an H atom 0.48 eV too high (18%). Some of the measured barriers count from H₂ dissolved in the oxide, which could move that first error by 0.1 eV (6%) either way. Those are all in Si, SiGe, SiC or SiO₂, and no other material's, passivant's or step's energy was checked."], "members": [{"member": "0%: a dangling bond on Si, backed by two Si and one O, with Si", "note": "In HSE06 the molecule starts bonded to Hf140, 1.46 eV under the separated parts, so the barrier from the start includes freeing it from there. In r²SCAN another route's end, with the products placed otherwise, lies 0.77 eV under this one's, so the barrier from there is that much higher. An H lies between its bonds at only one of HSE06's and r²SCAN's tops. So r²SCAN's zero-point terms may not suit the hybrids' barriers, and neither the hybrids' rates nor an isotope ratio is given.", "HSE06": 1.48, "HISS": 1.69, "r²SCAN": 1.44, "r²SCAN+rVV10": 1.4, "RPBE": 1.23}, {"member": "25%: a dangling bond on Si, backed by one Ge, one O and one Si, with Si₀.₇₅Ge₀.₂₅", "note": "In HSE06 the molecule starts bonded to Hf140, 1.46 eV under the separated parts, so the barrier from the start includes freeing it from there. In r²SCAN another route's end, with the products placed otherwise, lies 0.75 eV under this one's, so the barrier from there is that much higher.", "HSE06": 1.54, "HISS": 1.67, "r²SCAN": 1.53, "r²SCAN+rVV10": 1.5, "RPBE": 1.37}], "agreement": {"margin": 0.05, "all methods": {"on_each_member's_sign": {"agree": 2, "disagree": 0}, "on_each_pair's_order": {"agree": 0, "disagree": 0, "too_close_to_tell": 1}}, "HISS against HSE06": {"on_each_member's_sign": {"agree": 2, "disagree": 0}, "on_each_pair's_order": {"agree": 0, "disagree": 0, "too_close_to_tell": 1}, "mean_difference": 0.17, "mean_absolute_difference_as_percent_of_the_mean_size": 11.3, "mean_absolute_difference_in_changes_between_members_as_percent_of_their_mean_size": 133.3}, "r²SCAN against HSE06": {"on_each_member's_sign": {"agree": 2, "disagree": 0}, "on_each_pair's_order": {"agree": 1, "disagree": 0}, "mean_difference": -0.025, "mean_absolute_difference_as_percent_of_the_mean_size": 1.7, "mean_absolute_difference_in_changes_between_members_as_percent_of_their_mean_size": 50.0}, "r²SCAN+rVV10 against HSE06": {"on_each_member's_sign": {"agree": 2, "disagree": 0}, "on_each_pair's_order": {"agree": 1, "disagree": 0}, "mean_difference": -0.06, "mean_absolute_difference_as_percent_of_the_mean_size": 4.0, "mean_absolute_difference_in_changes_between_members_as_percent_of_their_mean_size": 66.7}, "RPBE against HSE06": {"on_each_member's_sign": {"agree": 2, "disagree": 0}, "on_each_pair's_order": {"agree": 1, "disagree": 0}, "mean_difference": -0.21, "mean_absolute_difference_as_percent_of_the_mean_size": 13.9, "mean_absolute_difference_in_changes_between_members_as_percent_of_their_mean_size": 133.3}}}, {"quantity": "the reaction energy, in eV", "methods_and_checks": ["Plane-wave PAW DFT, with waves that fade out about a cutoff of 510 eV and end at 561, the one k-point (¼, ¼, ¼) and 0.01 eV of Gaussian smearing. A learned potential proposed each route, and r²SCAN and HSE06 each relaxed its ends and its elastic band, unless a member's note says otherwise. The other hybrids are single points on HSE06's path, and the other functionals on r²SCAN's. Each member has its own lowest route, so the partner atoms can differ, as well as what the series changes. A route has a start and an end. Each is this route's own local minimum, with the reactants or the products side by side, and their lowest form can lie well under it. Against 10 measured activation energies of H₂'s reaction with dangling bonds and of the H's loss, with zero-point terms, HSE06 was 0.35 eV off on average (16% of their size). That missed our marks, but beat predicting no change between like cases. The others' mean misses were: HISS 0.36 eV (17%), r²SCAN 0.39 eV (18%). At the Si and Ge of a channel, its barriers counted from H₂ in the gas were on average 0.33 eV too low (21%), and its energies to free an H atom 0.48 eV too high (18%). Some of the measured barriers count from H₂ dissolved in the oxide, which could move that first error by 0.1 eV (6%) either way. Those are all in Si, SiGe, SiC or SiO₂, and no other material's, passivant's or step's energy was checked."], "members": [{"member": "0%: a dangling bond on Si, backed by two Si and one O, with Si", "note": "In HSE06 the molecule starts bonded to Hf140, 1.46 eV under the separated parts, so the barrier from the start includes freeing it from there. In r²SCAN another route's end, with the products placed otherwise, lies 0.77 eV under this one's, so the barrier from there is that much higher. An H lies between its bonds at only one of HSE06's and r²SCAN's tops. So r²SCAN's zero-point terms may not suit the hybrids' barriers, and neither the hybrids' rates nor an isotope ratio is given.", "HSE06": 1.85, "HISS": 1.92, "r²SCAN": 1.83, "r²SCAN+rVV10": 1.84, "RPBE": 1.87}, {"member": "25%: a dangling bond on Si, backed by one Ge, one O and one Si, with Si₀.₇₅Ge₀.₂₅", "note": "In HSE06 the molecule starts bonded to Hf140, 1.46 eV under the separated parts, so the barrier from the start includes freeing it from there. In r²SCAN another route's end, with the products placed otherwise, lies 0.75 eV under this one's, so the barrier from there is that much higher.", "HSE06": 1.85, "HISS": 1.92, "r²SCAN": 1.83, "r²SCAN+rVV10": 1.83, "RPBE": 1.87}], "agreement": {"margin": 0.05, "all methods": {"on_each_member's_sign": {"agree": 2, "disagree": 0}, "on_each_pair's_order": {"agree": 0, "disagree": 0, "too_close_to_tell": 1}}, "HISS against HSE06": {"on_each_member's_sign": {"agree": 2, "disagree": 0}, "on_each_pair's_order": {"agree": 0, "disagree": 0, "too_close_to_tell": 1}, "mean_difference": 0.07, "mean_absolute_difference_as_percent_of_the_mean_size": 3.8, "mean_absolute_difference_in_changes_between_members_as_percent_of_their_mean_size": null}, "r²SCAN against HSE06": {"on_each_member's_sign": {"agree": 2, "disagree": 0}, "on_each_pair's_order": {"agree": 0, "disagree": 0, "too_close_to_tell": 1}, "mean_difference": -0.02, "mean_absolute_difference_as_percent_of_the_mean_size": 1.1, "mean_absolute_difference_in_changes_between_members_as_percent_of_their_mean_size": null}, "r²SCAN+rVV10 against HSE06": {"on_each_member's_sign": {"agree": 2, "disagree": 0}, "on_each_pair's_order": {"agree": 0, "disagree": 0, "too_close_to_tell": 1}, "mean_difference": -0.015, "mean_absolute_difference_as_percent_of_the_mean_size": 0.8, "mean_absolute_difference_in_changes_between_members_as_percent_of_their_mean_size": null}, "RPBE against HSE06": {"on_each_member's_sign": {"agree": 2, "disagree": 0}, "on_each_pair's_order": {"agree": 0, "disagree": 0, "too_close_to_tell": 1}, "mean_difference": 0.02, "mean_absolute_difference_as_percent_of_the_mean_size": 1.1, "mean_absolute_difference_in_changes_between_members_as_percent_of_their_mean_size": null}}}, {"quantity": "the top's height over the separated reactants, with the site neutral, any molecule in the gas and any carrier at the band edge of the material that each member names, in eV", "methods_and_checks": ["Plane-wave PAW DFT, with waves that fade out about a cutoff of 510 eV and end at 561, the one k-point (¼, ¼, ¼) and 0.01 eV of Gaussian smearing. A learned potential proposed each route, and r²SCAN and HSE06 each relaxed its ends and its elastic band, unless a member's note says otherwise. The other hybrids are single points on HSE06's path, and the other functionals on r²SCAN's. Each member has its own lowest route, so the partner atoms can differ, as well as what the series changes. A route has a start and an end. Each is this route's own local minimum, with the reactants or the products side by side, and their lowest form can lie well under it. Against 10 measured activation energies of H₂'s reaction with dangling bonds and of the H's loss, with zero-point terms, HSE06 was 0.35 eV off on average (16% of their size). That missed our marks, but beat predicting no change between like cases. The others' mean misses were: HISS 0.36 eV (17%), r²SCAN 0.39 eV (18%). At the Si and Ge of a channel, its barriers counted from H₂ in the gas were on average 0.33 eV too low (21%), and its energies to free an H atom 0.48 eV too high (18%). Some of the measured barriers count from H₂ dissolved in the oxide, which could move that first error by 0.1 eV (6%) either way. Those are all in Si, SiGe, SiC or SiO₂, and no other material's, passivant's or step's energy was checked."], "members": [{"member": "0%: a dangling bond on Si, backed by two Si and one O, with Si", "note": "In HSE06 the molecule starts bonded to Hf140, 1.46 eV under the separated parts, so the barrier from the start includes freeing it from there. In r²SCAN another route's end, with the products placed otherwise, lies 0.77 eV under this one's, so the barrier from there is that much higher. An H lies between its bonds at only one of HSE06's and r²SCAN's tops. So r²SCAN's zero-point terms may not suit the hybrids' barriers, and neither the hybrids' rates nor an isotope ratio is given.", "HSE06": 1.88, "HISS": 2.02, "r²SCAN": 1.63, "r²SCAN+rVV10": 1.39, "RPBE": 2.12}, {"member": "25%: a dangling bond on Si, backed by one Ge, one O and one Si, with Si₀.₇₅Ge₀.₂₅", "note": "In HSE06 the molecule starts bonded to Hf140, 1.46 eV under the separated parts, so the barrier from the start includes freeing it from there. In r²SCAN another route's end, with the products placed otherwise, lies 0.75 eV under this one's, so the barrier from there is that much higher.", "HSE06": 1.93, "HISS": 2.0, "r²SCAN": 1.71, "r²SCAN+rVV10": 1.48, "RPBE": 2.25}], "agreement": {"margin": 0.05, "all methods": {"on_each_member's_sign": {"agree": 2, "disagree": 0}, "on_each_pair's_order": {"agree": 0, "disagree": 0, "too_close_to_tell": 1}}, "HISS against HSE06": {"on_each_member's_sign": {"agree": 2, "disagree": 0}, "on_each_pair's_order": {"agree": 0, "disagree": 0, "too_close_to_tell": 1}, "mean_difference": 0.105, "mean_absolute_difference_as_percent_of_the_mean_size": 5.5, "mean_absolute_difference_in_changes_between_members_as_percent_of_their_mean_size": 140.0}, "r²SCAN against HSE06": {"on_each_member's_sign": {"agree": 2, "disagree": 0}, "on_each_pair's_order": {"agree": 0, "disagree": 0, "too_close_to_tell": 1}, "mean_difference": -0.235, "mean_absolute_difference_as_percent_of_the_mean_size": 12.3, "mean_absolute_difference_in_changes_between_members_as_percent_of_their_mean_size": 60.0}, "r²SCAN+rVV10 against HSE06": {"on_each_member's_sign": {"agree": 2, "disagree": 0}, "on_each_pair's_order": {"agree": 0, "disagree": 0, "too_close_to_tell": 1}, "mean_difference": -0.47, "mean_absolute_difference_as_percent_of_the_mean_size": 24.7, "mean_absolute_difference_in_changes_between_members_as_percent_of_their_mean_size": 80.0}, "RPBE against HSE06": {"on_each_member's_sign": {"agree": 2, "disagree": 0}, "on_each_pair's_order": {"agree": 0, "disagree": 0, "too_close_to_tell": 1}, "mean_difference": 0.28, "mean_absolute_difference_as_percent_of_the_mean_size": 14.7, "mean_absolute_difference_in_changes_between_members_as_percent_of_their_mean_size": 160.0}}}]}